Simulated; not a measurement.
{"formula": "C10H10Cl2O3", "space_group": "P2_1", "property": "orbital make-up of the electronic states", "method": {"name": "r²SCAN+rVV10, with Löwdin's projections of the states", "program": "our DFT code", "known_error": "In our tests on 61 crystals, our DFT code and VASP agreed within 0.05 eV on a centre and 1 point on a share nine times in ten, but another choice of orbitals often changes a share by 10 to 60% of itself, and typically moves a centre by 0.1 eV, or by 0.3 for an early metal's d and 0.7 for a metal's p."}, "notes": ["Our DFT code projects the states on free atoms' orbitals, made orthogonal by Löwdin's method, and our own script averages over energy, so counts and shares are approximate.", "A shell's centre is the mean energy of the middle 80% of its filled states, over all its element's atoms, and its marks are the means around their 10% and 90% points. Its count includes its share of the bonds, so a formally empty shell has one too.", "What a shell has below the lowest energy that is counted, as in the 2s bands of N, O and F, is left out, so its count can be short.", "Energies are from the valence-band top, and states are counted down to −12 eV. A shell may have gaps between its marks, so its centre is a mean and needn't be a level. Weight in a distant band can pull a mark far out, and the centre too.", "The shares of the highest filled and the lowest empty state are means over any states that are degenerate with them. Those within 0.3 eV can differ, since a flatter band nearby can outweigh that state.", "The rest of the states lies in shells that aren't named, such as most elements' outer s, or in no orbital, as between the atoms.", "The remaining notes are on the crystal's structure and ground state.", "In a crystal of molecules, the gap in r²SCAN+rVV10 was typically 35 to 45% narrower than by G₀W₀ in our tests."], "structure": {"cell": {"a": 7.701, "b": 8.702, "c": 7.964, "beta": 110.52}, "sites": [["C", "2a", 0.0012, 0, 0.2892], ["C", "2a", 0.0862, 0.5861, 0.5967], ["C", "2a", 0.2007, 0.048, 0.3236], ["C", "2a", 0.2445, 0.0656, 0.1536], ["C", "2a", 0.2472, 0.9426, 0.0412], ["C", "2a", 0.2853, 0.5444, 0.6267], ["C", "2a", 0.2855, 0.2097, 0.0985], ["C", "2a", 0.2902, 0.9599, 0.8868], ["C", "2a", 0.3365, 0.1041, 0.8419], ["C", "2a", 0.334, 0.2297, 0.9478], ["H", "2a", 0.0053, 0.3771, 0.6858], ["H", "2a", 0.086, 0.5183, 0.851], ["H", "2a", 0.221, 0.1602, 0.3886], ["H", "2a", 0.2938, 0.4197, 0.6111], ["H", "2a", 0.2885, 0.8614, 0.8032], ["H", "2a", 0.3168, 0.7226, 0.4849], ["H", "2a", 0.3727, 0.118, 0.7233], ["H", "2a", 0.3696, 0.3433, 0.9156], ["H", "2a", 0.3662, 0.571, 0.7683], ["H", "2a", 0.4431, 0.9906, 0.4901], ["O", "2a", 0.0088, 0.6868, 0.4917], ["O", "2a", 0.3219, 0.9412, 0.4467], ["O", "2a", 0.3593, 0.6162, 0.5091], ["Cl", "2a", 0.1965, 0.7583, 0.0939], ["Cl", "2a", 0.2749, 0.3751, 0.2177]], "relaxed_in": "r²SCAN+rVV10", "starting_structure": "a measured one from the Crystallography Open Database"}, "values": {"filled_shells": {"C 2p": {"electrons_per_atom": 2.7, "centre_eV": -4.78, "lower_mark_eV": -8.7, "upper_mark_eV": -0.7}, "H 1s": {"electrons_per_atom": 0.6, "centre_eV": -5.36, "lower_mark_eV": -9.1, "upper_mark_eV": -2.2}, "O 2p": {"electrons_per_atom": 4.7, "centre_eV": -3.58, "lower_mark_eV": -7.8, "upper_mark_eV": -0.5}, "Cl 3p": {"electrons_per_atom": 5.1, "centre_eV": -2.84, "lower_mark_eV": -6.1, "upper_mark_eV": -0.9}}, "shares_within_0.3_eV_of_the_valence_band_top_percent": {"C 2p": 53, "O 2p": 27, "Cl 3p": 16, "H 1s": 1, "the rest": 2}, "shares_within_0.3_eV_of_the_conduction_band_bottom_percent": {"C 2p": 71, "O 2p": 14, "H 1s": 7, "Cl 3p": 2, "the rest": 7}, "shares_of_the_highest_filled_state_percent": {"C 2p": 72, "Cl 3p": 27, "the rest": 1}, "shares_of_the_lowest_empty_state_percent": {"C 2p": 64, "O 2p": 19, "H 1s": 10, "Cl 3p": 1, "the rest": 6}}, "ground_state": {"method": "r²SCAN+rVV10", "program": "our DFT code", "energy_above_hull_meV_per_atom": 249, "magnetic_order": "none"}, "notes_on_the_results": {"notes": ["The remaining notes are on the crystal's structure and ground state.", "Its volume ends 5% smaller than in the measured structure from which it began. The calculation leaves out thermal and zero-point expansion."]}, "run_times": {"this_property": ["Our DFT code, r²SCAN+rVV10 single point with density of states (50 atoms, 48 k-points, 448-point k-mesh for the density of states): 1.8 min on 16 vCPUs (AMD EPYC)."]}}